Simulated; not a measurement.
{"formula": "Ba2PtGa5", "space_group": "Cmcm", "property": "plasma frequency and Fermi velocity", "method": {"name": "r²SCAN", "program": "The DFT code and BoltzTraP2 26.3.1", "known_error": "In our tests on 28 metals, its plasma frequencies missed the measured ones by 13% in the median and were mostly too high, most of all in the magnets Fe and FeSn, at 1.7 and 2.6 times the measured."}, "notes": ["BoltzTraP2 interpolated the bands from 1777 irreducible k-points. The sums over the Fermi surface are at 300 K, without spin–orbit coupling. The plasma frequency is Drude's, unscreened. All electrons are taken to have one mean free path λ, which isn't calculated. Correlations that make electrons heavier are left out."], "structure": {"cell": {"a": 4.594, "b": 18.015, "c": 9.244}, "sites": [["Ba", "4a", 0, 0, 0], ["Ba", "4c", 0, 0.2042, 0.25], ["Pt", "4c", 0, 0.5645, 0.25], ["Ga", "4c", 0, 0.4233, 0.25], ["Ga", "8f", 0, 0.1803, 0.6114], ["Ga", "8f", 0, 0.3584, 0.5154]], "relaxed_in": "r²SCAN", "starting_structure": "a calculated one from the Alexandria database"}, "values": {"plasma_frequency_eV": 2.79, "rms_fermi_velocity_1e5_m_per_s": 5.12, "resistivity_times_mean_free_path_1e-16_ohm_m2": 34.5, "lowest_plasma_frequency_eV": 1.92, "highest_plasma_frequency_eV": 3.2, "resistivity_times_mean_free_path_along_best_axis_1e-16_ohm_m2": 24.7, "resistivity_times_mean_free_path_along_worst_axis_1e-16_ohm_m2": 64.0}, "ground_state": {"method": "r²SCAN", "program": "dft", "energy_above_hull_meV_per_atom": 78, "magnetic_order": "none"}, "notes_on_the_results": {"notes": ["The plasma frequency is 3.20 eV along a, 3.06 along c and 1.92 along b, with a root mean square of 2.79. On their own k-mesh, these sums have 0.27 states per eV and atom at the Fermi level.", "The resistivity times λ is 24.7 × 10⁻¹⁶ Ω m² along a, 32.3 along c and 64.0 along b, with a harmonic mean of 34.5."]}, "run_times": {"this_property": ["r²SCAN single point with band energies, 10 runs (16 atoms, 144 k-points): from 16 s (bands at 45 k-points) to 3.1 min (bands at 662 k-points) on 16 vCPUs, summing to 9.9 min.", "BoltzTraP2, band interpolation and Boltzmann transport, 5 runs (16 atoms, 8 bands): from 2 s (45 irreducible k-points) to 21 s (1,777 irreducible k-points) on 4 vCPUs (AMD EPYC), summing to 37 s.", "Together these used 2.7 vCPU-hours."]}}